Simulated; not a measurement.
{"material": "amorphous Ge₄₂Sb₂₃Se₃₅", "nominal_atomic_percent": {"Ge": 42.0, "Sb": 23.0, "Se": 35.0}, "how_its_cells_were_made": "A learned potential (a NEP) cooled 6 melts of about 100 atoms (starting temperature 1200 K) at 0.7 K/ps, under 0.3 GPa, and another, PET-MAD, annealed them. VASP, in r²SCAN+rVV10 without spin, then relaxed each glass's atoms and volume at 0 K. The melts were cooled under a load, which was chosen to bring six trial glasses near their measured densities. So fast a quench leaves more disorder than a real glass has, and the composition may really crystallise or unmix.", "cell": "Number 3 of 6. One cell's values scatter about the glass's.", "atoms_in_the_cell": {"Ge": 41, "Sb": 22, "Se": 34}, "structure": {"method": "A learned potential's quench, last relaxed in r²SCAN+rVV10 by our DFT code.", "cubic_cell_side_angstrom": 13.865, "positions_angstrom": {"Ge": [[5.0, 5.17, 12.17], [6.62, 7.06, 12.38], [10.58, 5.62, 8.56], [1.76, 9.35, 7.82], [5.81, 3.29, 5.2], [3.24, 2.61, 8.29], [6.06, 8.13, 8.06], [5.6, 1.89, 8.28], [6.61, 13.16, 2.58], [6.77, 11.5, 4.43], [5.19, 9.52, 6.2], [8.52, 13.61, 12.98], [3.32, 5.07, 8.09], [0.44, 3.77, 1.55], [11.89, 12.11, 10.49], [10.3, 11.04, 6.41], [5.91, 2.83, 12.61], [12.13, 13.27, 1.0], [13.8, 3.55, 6.53], [1.06, 1.55, 7.63], [10.35, 12.45, 2.65], [4.9, 0.47, 13.07], [8.81, 1.68, 0.71], [3.67, 5.22, 0.47], [10.07, 11.96, 8.83], [7.95, 0.45, 10.62], [8.31, 8.63, 9.04], [2.15, 5.98, 4.56], [13.3, 6.05, 1.59], [10.95, 13.06, 12.67], [12.45, 9.15, 8.5], [8.73, 0.47, 2.84], [12.4, 9.5, 1.22], [1.26, 5.62, 6.85], [4.42, 8.38, 9.9], [11.86, 11.26, 4.37], [12.55, 1.92, 1.52], [10.22, 8.75, 7.41], [11.58, 2.32, 3.8], [13.82, 11.51, 1.3], [13.45, 1.46, 11.0]], "Sb": [[3.04, 6.14, 10.55], [9.19, 1.94, 5.0], [10.27, 9.91, 13.53], [4.74, 6.32, 4.04], [9.9, 6.98, 13.69], [0.83, 0.23, 4.04], [10.86, 3.3, 13.78], [6.81, 4.17, 9.21], [4.11, 13.82, 3.18], [0.07, 3.93, 10.1], [0.44, 7.25, 8.78], [0.88, 11.23, 3.78], [3.25, 7.74, 1.42], [3.57, 11.02, 2.36], [2.17, 11.36, 13.71], [13.18, 7.55, 13.3], [2.91, 0.01, 11.27], [1.99, 8.58, 12.84], [0.83, 7.74, 3.09], [6.5, 12.16, 0.11], [4.52, 3.66, 2.6], [5.55, 5.72, 6.8]], "Se": [[8.32, 12.29, 6.05], [6.59, 9.12, 4.28], [8.8, 4.15, 7.66], [5.48, 9.11, 11.93], [3.17, 2.56, 10.68], [13.79, 10.75, 7.21], [3.18, 10.39, 9.43], [2.94, 8.71, 5.8], [10.93, 5.92, 2.09], [12.39, 0.55, 5.23], [11.54, 9.01, 3.46], [8.25, 10.82, 9.99], [0.81, 0.57, 12.81], [8.79, 10.76, 1.63], [3.46, 1.22, 1.02], [1.8, 3.98, 13.47], [12.37, 5.17, 11.62], [12.05, 3.48, 8.24], [9.44, 0.42, 8.77], [6.51, 1.15, 6.2], [7.87, 4.0, 4.13], [10.8, 6.77, 6.3], [12.56, 4.36, 4.64], [13.44, 13.63, 9.31], [12.7, 9.89, 10.82], [7.05, 3.37, 0.81], [8.53, 6.93, 10.81], [11.14, 1.56, 11.75], [1.94, 3.63, 3.54], [4.9, 11.85, 5.94], [5.8, 13.8, 9.68], [7.98, 2.82, 11.21], [2.18, 13.86, 6.22], [7.42, 7.35, 0.74]]}}, "density": {"method": "The volume that VASP's r²SCAN+rVV10 gave after the learned potential's quench.", "known_error": "It was about 4% under the measured density in 32 chalcogenide glasses and films.", "g_per_cm3": 5.2}, "thermal_conductivity": {"method": "Calculated by the harmonic theory of Allen and Feldman, in r²SCAN+rVV10 without spin, by our plane-wave PAW DFT code. That relaxed the cell's atoms again at its volume, to 0.003 eV/Å, and found its force constants by perturbation theory, at 300 eV and Γ. They were interpolated to 4×4×4 wavevectors. The long-ranged forces of the Born charges are left out in this cell, and the levels there are smeared by 0.05 eV. A mode's diffusivity sums its couplings to the others by the heat flux, and we gave that sum's delta function a Gaussian's standard deviation of 0.42 meV, which is four spacings of the lower half of the modes. The modes have Bose–Einstein statistics, and the structure is frozen at every temperature. Anharmonicity, the long free paths of sound waves, any electrons' heat and a film's interfaces are left out.", "known_error": "It usually reads low, and it failed its check on changes. For about 35 chalcogenide glasses and films at room temperature, it gave a median of about 0.75 of the measured value, and 0.6 to 1.15 for eight in ten. Most bulk selenides read about 0.7, as did Ge₂Sb₂Te₅, the best-measured film, while one laboratory's films and two Te-rich glasses mostly read high. It followed the changes among bulk Ge–Ga–Se glasses, but among like tellurides it did worse than assuming none. Other temperatures are unchecked, and many such glasses soften or crystallise below 600 K.", "at_300_k_w_per_m_k": 0.195, "along_x_y_and_z_at_300_k_w_per_m_k": [0.212, 0.188, 0.186], "by_temperature_w_per_m_k": {"100 K": 0.175, "150 K": 0.186, "200 K": 0.191, "250 K": 0.194, "300 K": 0.195, "400 K": 0.197, "500 K": 0.197, "600 K": 0.198}, "notes_on_the_results": {"cautions": ["Its response to a field was very uneven, or off by over 10% by the program's estimate, so it was run again without the field."]}}, "run_times": ["r²SCAN+rVV10 relaxation, perturbation theory with a field and Allen–Feldman sums in our DFT code (97 atoms): 1,322 s on 16 vCPUs (AMD EPYC).", "r²SCAN+rVV10 relaxation, perturbation theory and Allen–Feldman sums in our DFT code (97 atoms): 718 s on 16 vCPUs (AMD EPYC)."]}